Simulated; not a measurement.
{"formula": "Cs3KW2S8", "space_group": "P-3m1", "property": "band gap", "method": {"name": "HSE06, without phonons or spin–orbit coupling, but for the values that name the coupling", "program": "dft", "known_error": "In our tests on 150 semiconductors to which it gave 1 to 4 eV, HSE06 missed the measured gap by 0.3 eV on average, and was up to about 1 eV too narrow in ionic ones."}, "notes": ["The change that spin–orbit coupling makes to the gap is from HSE06 made self-consistent with it."], "structure": {"cell": {"a": 7.376, "c": 9.871}, "sites": [["Cs", "1a", 0, 0, 0], ["Cs", "2d", "1/3", "2/3", 0.3583], ["K", "1b", 0, 0, 0.5], ["W", "2d", "1/3", "2/3", 0.7874], ["S", "2d", "1/3", "2/3", 1.0066], ["S", "6i", 0.1722, 0.8278, 0.7096]], "relaxed_in": "r²SCAN+rVV10", "starting_structure": "a calculated one from the Alexandria database"}, "values": {"band_gap_eV": 3.02, "gap_type": "indirect, but nearly direct", "valence_top_at": "Γ", "conduction_bottom_at": "M", "least_direct_gap_eV": 3.04, "least_direct_gap_at": "M", "band_gap_with_spin_orbit_eV": 3.01, "least_direct_gap_with_spin_orbit_eV": 3.02}, "ground_state": {"method": "r²SCAN+rVV10", "program": "dft", "energy_above_hull_meV_per_atom": 43, "band_gap_eV": 2.42, "band_gap_with_spin_orbit_eV": 2.4, "magnetic_order": "none"}, "run_times": {"this_property": ["HSE06 single point with band energies, 2 runs (14 atoms): 9 s (9 k-points, bands at 1 k-point) and 31 s (18 k-points, bands at 3 k-points) on 16 vCPUs (Intel Xeon).", "HSE06+SOC single point with band energies (14 atoms, 9 k-points, bands at 1 k-point): 73 s on 16 vCPUs (Intel Xeon).", "Together these used 30 vCPU-minutes."]}}